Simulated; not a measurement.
{"formula": "CaNiGe3", "space_group": "I4mm", "property": "Bader charges", "method": {"name": "r²SCAN, with Bader's analysis of the density", "program": "our DFT code", "known_error": "In our tests on over 100 crystals, our DFT code's and VASP's mean charges of an element differed by 0.01 e in the median, and by about 0.3 e at most, in perchlorates, where our DFT code's match a calculation with all the electrons."}, "notes": ["Sites are numbered by element in the order of the structure's list, and are given only where an element's atoms differ by 0.05 e or more.", "A Bader charge is not an oxidation state: in a salt it's usually smaller, and in an alloy it also counts how the atoms share the space.", "Our own script averages the atoms' charges, and gives any maximum of the density on a bond between two like atoms of a non-metal or metalloid to those atoms.", "Electrons between the atoms, as in an electride, count as an atom's unless the density has a maximum there."], "values": {"mean_charges_e": {"Ca": 1.41, "Ni": -0.47, "Ge": -0.31}, "charges_of_unlike_sites_e": {"Ge1": -0.51, "Ge2": -0.21}, "mean_basin_volumes_Å3": {"Ca": 13.7, "Ni": 15.4, "Ge": 20.4}}, "structure": {"cell": {"a": 4.273, "c": 9.882}, "sites": [["Ca", "2a", 0, 0, 0], ["Ni", "2a", 0, 0, 0.348], ["Ge", "2a", 0, 0, 0.5806], ["Ge", "4b", 0, 0.5, 0.2466]], "relaxed_in": "r²SCAN", "starting_structure": "a calculated one from the Alexandria database"}, "ground_state": {"method": "r²SCAN", "program": "our DFT code", "energy_above_hull_meV_per_atom": 15, "magnetic_order": "none"}, "run_times": {"this_property": ["Our DFT code, r²SCAN single point with Bader charges (5 atoms, 972 k-points): 24 s on 4 vCPUs (AMD EPYC)."]}}